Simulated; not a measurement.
{"formula": "V5GaSi2", "space_group": "I4/mcm", "property": "plasma frequency and Fermi velocity", "method": {"name": "r²SCAN", "program": "The DFT code and BoltzTraP2 26.3.1", "known_error": "In our tests on 28 metals, its plasma frequencies missed the measured ones by 13% in the median and were mostly too high, most of all in the magnets Fe and FeSn, at 1.7 and 2.6 times the measured."}, "notes": ["BoltzTraP2 interpolated the bands from 1590 irreducible k-points. The sums over the Fermi surface are at 300 K, without spin–orbit coupling. The plasma frequency is Drude's, unscreened. All electrons are taken to have one mean free path λ, which isn't calculated. Correlations that make electrons heavier are left out."], "structure": {"cell": {"a": 6.225, "c": 10.977}, "sites": [["V", "4c", 0, 0, 0], ["V", "16l", 0.1646, 0.6646, 0.1503], ["Ga", "4a", 0, 0, 0.25], ["Si", "8h", 0.3673, 0.8673, 0]], "relaxed_in": "r²SCAN", "starting_structure": "a calculated one from the Alexandria database"}, "values": {"plasma_frequency_eV": 2.39, "rms_fermi_velocity_1e5_m_per_s": 2.69, "resistivity_times_mean_free_path_1e-16_ohm_m2": 24.2, "lowest_plasma_frequency_eV": 2.3, "highest_plasma_frequency_eV": 2.57, "resistivity_times_mean_free_path_along_best_axis_1e-16_ohm_m2": 21.4, "resistivity_times_mean_free_path_along_worst_axis_1e-16_ohm_m2": 25.8}, "ground_state": {"method": "r²SCAN", "program": "dft", "energy_above_hull_meV_per_atom": 37, "magnetic_order": "none"}, "notes_on_the_results": {"notes": ["The plasma frequency is 2.30 eV in the ab plane and 2.57 along c, with a root mean square of 2.39. On their own k-mesh, these sums have 0.40 states per eV and atom at the Fermi level.", "The resistivity times λ is 25.8 × 10⁻¹⁶ Ω m² in the ab plane and 21.4 along c, with a harmonic mean of 24.2."]}, "run_times": {"this_property": ["r²SCAN single point with band energies, 10 runs (16 atoms, 200 k-points): from 10 s (bands at 50 k-points) to 42 s (bands at 795 k-points) on 16 vCPUs (AMD EPYC), summing to 4.4 min.", "BoltzTraP2, band interpolation and Boltzmann transport, 5 runs (16 atoms, 12 bands): from 3 s (50 irreducible k-points) to 26 s (1,590 irreducible k-points) on 4 vCPUs (AMD EPYC), summing to 41 s.", "Together these used 73 vCPU-minutes."]}}